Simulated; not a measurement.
{"formula": "BaSr2MgSi2O8", "space_group": "P-3m1", "property": "point defect", "of": {"defect": "N on O's site", "site": ["O", "6i", 0.1751, 0.8249, 0.6771]}, "method": {"name": "HSE06 supercell at one k-point, with the atoms held where r²SCAN left them after a search in PBEsol, and corrected for its size", "program": "VASP 6.6.1, with our DFT code for the band gap and the permittivities, and pydefect 0.10.1 for the correction", "known_error": "Only two deep acceptors' levels were checked, which were 0.06 and 0.13 eV deeper than measured."}, "notes": ["Charges from +1 to −1 were calculated, in a supercell of 84 atoms whose images lie 9.5 Å apart. There, at one mean-value k-point, away from Γ, VASP relaxed twelve defect structures with PBEsol, and then, with r²SCAN, the best at each charge that the defect held. A relaxation stops, often at its first step in the second functional, once it is predicted to gain under 4 meV more in the first or 8 meV in the second, and that gain is counted. One that runs out of steps may have up to 50 meV left. The size correction (after Kumagai and Oba) uses a static permittivity of 9.8 to 18.4 by axis. Of two sites it is on the one that is lowest at a charge of −1, by 0.35 eV in PBEsol. Its other charges were started only there, and on another site its levels may differ.", "Each charge's spin was chosen at a k-point that splits degenerate levels, and in PBEsol unless another came close there, so a higher one may be the true one. Only the nearest neighbours are listed, so longer bonds may be left out.", "The remaining notes are on the crystal's structure and ground state.", "The gap in r²SCAN is typically 20 to 30% too narrow, by our tests."], "caution": "Some of these results are doubtful; see the notes after them.", "values": {"host_band_gap_eV": 6.66, "stable_charges": [1, 0, -1], "transition_levels": [{"charges": "+1/0", "above_valence_band_eV": 1.17, "below_conduction_band_eV": 5.49}, {"charges": "0/-1", "above_valence_band_eV": 2.41, "below_conduction_band_eV": 4.25}]}, "structure": {"cell": {"a": 5.495, "c": 7.02}, "sites": [["Ba", "1a", 0, 0, 0], ["Sr", "2d", "1/3", "2/3", 0.3381], ["Mg", "1b", 0, 0, 0.5], ["Si", "2d", "1/3", "2/3", 0.7706], ["O", "2d", "1/3", "2/3", 0.9988], ["O", "6i", 0.1751, 0.8249, 0.6771]], "relaxed_in": "r²SCAN", "starting_structure": "a calculated one from the Materials Project"}, "ground_state": {"method": "r²SCAN", "program": "our DFT code", "energy_above_hull_meV_per_atom": 0, "magnetic_order": "none"}, "notes_on_the_results": {"notes": ["VASP then ran HSE06 on three of the defect's structures and on the perfect cell, with the atoms held. Those are the states that were stable in r²SCAN or might become so, and the hybrid hasn't tested any other charge. The valence-band top is the perfect cell's highest level, moved by r²SCAN's step from its k-point to the true top, and the gap of 6.7 eV is HSE06's by our DFT code.", "As the Fermi level rises through the gap, the defect's charge goes from +1 to 0, then −1. (+1/0) lies 1.17 eV above the valence-band top and 5.49 eV below the conduction-band bottom. (0/−1) lies 2.41 eV above the valence-band top and 4.25 eV below the conduction-band bottom.", "Counting from the valence-band top, the study from r²SCAN's energies, in the same gap, has (+1/0) at 1.29 eV; (0/−1) at 2.50 eV.", "At a charge of −1, it has 1 Si at 1.66 Å and 1 Mg at 2.05 Å, where O had 1 Si at 1.64 Å and 1 Mg at 2.08 Å. At a charge of 0, with one unpaired electron and 78% of the atoms' spin on one N, it has 1 Si at 1.72 Å and 1 Mg at 2.12 Å, where O had 1 Si at 1.64 Å and 1 Mg at 2.08 Å. At a charge of +1, with two unpaired electrons and 73% of the atoms' spin on one N, it has 1 Si at 1.77 Å and 1 Mg at 2.18 Å, where O had 1 Si at 1.64 Å and 1 Mg at 2.08 Å.", "HSE06 often makes so wide a gap too narrow, by a few tenths of an eV or, in the widest, by over 2 eV, so levels may lie further from one edge or both than is given, and one just inside the true gap may be missed."]}, "run_times": {"this_property": ["Our DFT code, r²SCAN single point (14 atoms, 72 k-points): 6 s on 4 vCPUs (AMD EPYC).", "Our DFT code, HSE06 single point (14 atoms, 36 k-points): 16 s on 16 vCPUs (AMD EPYC).", "Our DFT code, r²SCAN single point with band energies (14 atoms, 108 k-points, bands at 4 k-points): 10 s on 4 vCPUs (AMD EPYC).", "Our DFT code, r²SCAN DFPT Γ-point phonons, permittivity and Born charges with their ground state (14 atoms, 72 k-points, further k-points of its own for the field's response): 21 s on 16 vCPUs (AMD EPYC).", "pydefect, finite-size charge corrections, 13 runs: 2 to 3 s each on 4 vCPUs, summing to 32 s.", "Its runs, timed or not, include those on the perfect crystal, and the semilocal search for the defect's structures."]}}